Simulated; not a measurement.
{"material": "amorphous In₆₄Zn₃₆ oxide", "nominal_atomic_percent": {"In": 27.59, "O": 56.9, "Zn": 15.52}, "how_its_cells_were_made": "The learned potential PET-MAD-S 1.6 cooled 6 melts of about 101 atoms (starting temperature 3200 to 3600 K) at 70 to 80 K/ps, with its pressure corrected to DFT's, to 45% of their starting temperature, and then to 300 K in a few ps. VASP, in r²SCAN+rVV10 without spin, then relaxed each glass's atoms and volume at 0 K. Springs kept the hot anions from pairing. So fast a quench leaves more disorder than a real glass has, and the composition may really crystallise or unmix.", "cell": "Number 6 of 6. One cell's values scatter about the glass's.", "atoms_in_the_cell": {"In": 28, "O": 57, "Zn": 15}, "structure": {"method": "A learned potential's quench, last relaxed in r²SCAN+rVV10 by our DFT code.", "cubic_cell_side_angstrom": 10.962, "positions_angstrom": {"In": [[5.6, 1.97, 8.27], [10.26, 1.31, 0.83], [0.08, 0.97, 4.86], [7.49, 3.27, 3.96], [5.67, 3.75, 0.77], [1.75, 5.53, 5.42], [6.77, 4.94, 6.77], [7.16, 7.13, 9.66], [7.56, 8.07, 6.52], [0.4, 6.96, 1.82], [7.41, 9.25, 1.07], [1.57, 10.11, 0.41], [3.39, 4.45, 8.65], [4.88, 9.33, 9.22], [9.75, 5.93, 4.6], [10.61, 0.62, 8.69], [0.46, 9.0, 6.9], [8.29, 3.76, 9.7], [3.82, 2.66, 5.23], [3.89, 7.53, 6.5], [7.74, 5.98, 1.66], [5.43, 5.68, 4.1], [8.56, 0.28, 3.09], [10.08, 5.87, 8.06], [2.17, 8.86, 4.02], [3.11, 5.31, 1.55], [4.16, 8.67, 1.41], [0.3, 3.99, 10.67]], "O": [[1.3, 5.45, 0.72], [2.61, 3.81, 6.5], [2.9, 7.26, 2.21], [6.04, 0.12, 9.42], [9.51, 7.76, 5.73], [9.44, 9.89, 8.2], [8.13, 9.17, 3.03], [5.78, 8.27, 10.91], [1.2, 10.25, 5.36], [7.5, 1.3, 7.3], [5.7, 3.73, 5.12], [1.77, 7.62, 5.92], [8.12, 0.35, 0.97], [3.33, 6.62, 8.49], [10.85, 5.04, 6.34], [3.76, 4.15, 10.8], [5.92, 6.78, 6.08], [4.41, 1.14, 6.63], [3.66, 5.97, 5.03], [7.82, 5.21, 4.83], [8.6, 7.97, 10.93], [10.4, 3.27, 1.46], [3.86, 1.03, 3.98], [1.74, 1.33, 0.79], [9.46, 6.4, 2.55], [5.66, 9.92, 2.15], [6.91, 5.38, 10.77], [6.9, 1.24, 3.87], [6.54, 9.63, 5.52], [6.72, 8.73, 8.34], [7.36, 3.93, 2.03], [4.18, 8.83, 4.61], [10.65, 10.6, 10.61], [10.58, 0.51, 2.73], [6.66, 2.66, 10.12], [9.69, 5.23, 10.01], [0.19, 7.62, 8.49], [6.2, 7.05, 2.72], [0.78, 8.13, 0.09], [9.27, 10.73, 5.08], [3.55, 1.93, 9.01], [10.79, 1.78, 6.91], [9.44, 2.69, 4.57], [0.33, 8.31, 3.33], [2.59, 10.06, 2.24], [3.93, 9.47, 7.4], [1.35, 10.48, 8.27], [8.05, 6.48, 7.88], [5.36, 4.06, 8.02], [8.46, 3.95, 7.63], [4.6, 4.42, 2.56], [1.28, 4.22, 8.87], [0.65, 5.3, 3.67], [3.22, 9.17, 10.47], [1.5, 2.33, 4.05], [9.96, 2.29, 9.85], [4.96, 1.72, 1.07]], "Zn": [[2.95, 0.41, 7.82], [5.27, 0.78, 2.76], [6.51, 0.98, 0.14], [6.16, 8.78, 3.78], [3.31, 2.05, 10.9], [2.3, 1.05, 2.74], [1.96, 7.49, 9.57], [4.58, 10.42, 5.65], [7.65, 10.54, 8.41], [9.73, 8.96, 4.17], [7.45, 0.33, 5.66], [10.13, 8.71, 9.92], [9.01, 2.52, 6.53], [0.14, 3.46, 3.22], [0.86, 3.34, 7.21]]}}, "density": {"method": "The volume that VASP's r²SCAN+rVV10 gave after the learned potential's quench.", "known_error": "It was 4% from the measured density (root mean square) in 45 oxide glasses and dense films.", "g_per_cm3": 6.44}, "thermal_conductivity": {"method": "Calculated by the harmonic theory of Allen and Feldman, in r²SCAN+rVV10 without spin, by our plane-wave PAW DFT code. That relaxed the cell's atoms again at its volume, to 0.003 eV/Å, and found its force constants by perturbation theory, at 500 eV and Γ. They were interpolated to 4×4×4 wavevectors, with the long-ranged forces of the Born charges. A mode's diffusivity sums its couplings to the others by the heat flux, and we gave that sum's delta function a Gaussian's standard deviation of 0.94 meV, which is four spacings of the lower half of the modes. The modes have Bose–Einstein statistics, and the structure is frozen at every temperature. Anharmonicity, the long free paths of sound waves, any electrons' heat and a film's interfaces are left out.", "known_error": "It usually reads low, and it failed its check on films. For about 55 bulk oxide glasses at room temperature, it gave a median 0.8 of the measured value, and 0.65 to 1.1 for eight in ten. About a quarter of those were measured as diffusivities, which we multiplied by our own heat capacities. For 19 oxide and nitride films the median was 0.8 too, but that range was 0.5 to 1.6, and it predicted the changes between one laboratory's films no better than assuming none. In–Zn and In–Ga–Zn oxides read 0.45 to 0.75, and no oxide of Hf or Zr could be checked. Other temperatures are nearly unchecked, and the cold values can be much lower still, as Si₃N₄'s was at 100 K.", "at_300_k_w_per_m_k": 0.766, "along_x_y_and_z_at_300_k_w_per_m_k": [0.769, 0.76, 0.768], "by_temperature_w_per_m_k": {"100 K": 0.458, "150 K": 0.584, "200 K": 0.669, "250 K": 0.727, "300 K": 0.766, "400 K": 0.812, "500 K": 0.837, "600 K": 0.851}}, "dielectric_response": {"method": "Perturbation theory in r²SCAN+rVV10 by our DFT code, on a shifted 2×2×2 mesh, with the ions' part from the harmonic modes at Γ. One soft mode can dominate that part in a cell.", "known_error": "These weren't themselves checked against measurements. In 356 oxide cells both constants were a median 2% above those of a method in VASP, whose static constant erred by about 25% against measured oxides. That one was 1.6 to 1.8 times too high for five of nine films with much La or Zr, and only 0.4 to 0.6 of the four highest measured constants, those of Nb₂O₅, SrTa₂O₆, LaLuO₃ and a bismuth borate.", "electronic_dielectric_constant": 4.55, "static_dielectric_constant": 15.4, "mean_born_charges_e": {"In": 3.19, "O": -2.13, "Zn": 2.12}}, "run_times": ["r²SCAN+rVV10 relaxation, perturbation theory with a field and Allen–Feldman sums in our DFT code (100 atoms): 726 s on 16 vCPUs (AMD EPYC)."]}